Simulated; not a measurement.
{"formula": "LaRhIr2Al4", "space_group": "R-3m", "property": "relaxed structure and formation energy", "method": {"name": "r²SCAN", "program": "our DFT code", "known_error": "On alloys and other crystals with few anions or none in our tests, it missed measured formation enthalpies by 0.05 eV per atom and volumes by 1.5% on average. Its competing phases and elements may have used any of our builds. Put on one zero, their energies agreed within 0.13 meV per atom in nine of ten, but about one magnetic run in fifty ended in another state."}, "notes": ["A learned potential took the relaxation's first steps, and DFT finished it. No distortion of lower symmetry was looked for, except any that an order of spins or orbitals brings, so the crystal may be unstable against one.", "The values with spin–orbit coupling rest on a further run, with no atom moved. All the others leave it out. In our tests on six compounds, our DFT code and VASP differed by 0.01 eV per atom on average in the coupling's effect on the formation energy.", "The hull is built from a list of measured and predicted phases of these elements, in the same method. Most of those were relaxed by a learned potential and then loosely by DFT, which in a few left the potential's cell as it was.", "In our tests the cohesive energies of 22 transition metals missed by 0.4 eV per atom on average, and a compound carries its elements' errors in proportion.", "The states at the Fermi level are averaged over about 0.1 eV.", "A label such as Al1 counts that element's sites, in the structure's order.", "The formation energy is relative to double hcp La, fcc Rh, fcc Ir and fcc Al.", "Our list of phases has no other structure of this formula, so none was compared."], "structure": {"cell": {"a": 4.208, "c": 27.189}, "sites": [["La", "3a", 0, 0, 0], ["Rh", "3b", 0, 0, 0.5], ["Ir", "6c", 0, 0, 0.2312], ["Al", "6c", 0, 0, 0.1338], ["Al", "6c", 0, 0, 0.4094]], "relaxed_in": "r²SCAN", "before_relaxation": {"source": "a calculated one from the Alexandria database", "space_group": "R-3m", "cell": {"a": 4.237, "c": 27.159}, "sites": [["La", "3a", 0, 0, 0], ["Rh", "3b", 0, 0, 0.5], ["Ir", "6c", 0, 0, 0.232], ["Al", "6c", 0, 0, 0.1335], ["Al", "6c", 0, 0, 0.4081]]}}, "values": {"formation_energy_eV_per_atom": -0.947, "energy_above_hull_meV_per_atom": 50, "cohesive_energy_eV_per_atom": 5.7, "band_gap_eV": 0.0, "states_at_fermi_level_per_eV_per_atom": 0.35, "unenhanced_sommerfeld_coefficient_mJ_per_K2_per_mol_of_atoms": 0.82, "density_g_per_cm3": 8.77, "volume_Å3_per_atom": 17.38, "magnetic_order": "none", "formation_energy_with_spin_orbit_eV_per_atom": -0.936, "band_gap_with_spin_orbit_eV": 0.0, "states_at_fermi_level_with_spin_orbit_per_eV_per_atom": 0.36, "dimensions_of_bonding": 3, "is_polar": false, "nearest_neighbours_Å": {"Rh–Al": 2.46, "Ir–Al": 2.53, "La–Al": 3.19}, "neighbours": {"La": "6 Al at 3.19 Å and 6 Ir at 3.69 Å [2 more Al at 3.64 Å]", "Rh": "8 Al (2 at 2.46 and 6 at 2.59 Å) and 6 Ir at 3.00 Å", "Ir": "7 Al (3 at 2.53, 3 at 2.58 and 1 at 2.65 Å), 3 Rh at 3.00 Å and 3 La at 3.69 Å", "Al1": "4 Ir (3 at 2.58 and 1 at 2.65 Å), 3 Rh at 2.59 Å and 6 Al (3 at 2.89 and 3 at 3.02 Å)", "Al2": "1 Rh at 2.46 Å, 3 Ir at 2.53 Å, 3 Al at 2.89 Å and 3 La at 3.19 Å"}, "lowest_mixture_of_other_formulas": [{"formula": "LaIr2Al2", "space_group": "P4/nmm", "share_of_atoms": 0.417, "formation_energy_eV_per_atom": -0.966, "structure_is_from": "OQMD"}, {"formula": "La2Ir3Al9", "space_group": "Cmcm", "share_of_atoms": 0.292, "formation_energy_eV_per_atom": -0.887, "structure_is_from": "the Materials Project"}, {"formula": "RhAl", "space_group": "Pm-3m", "share_of_atoms": 0.208, "formation_energy_eV_per_atom": -1.167, "structure_is_from": "the Materials Project"}, {"formula": "RhIrAl2", "space_group": "Fm-3m", "share_of_atoms": 0.083, "formation_energy_eV_per_atom": -1.107, "structure_is_from": "the Materials Project"}], "energy_above_that_mixture_meV_per_atom": 50}, "notes_on_the_results": {"notes": ["No lower state came from starting with parallel or opposed spins."]}, "run_times": {"relaxation_and_ground_state": ["The learned potential PET-MAD, first guess at the structure, which DFT may not use (8 atoms): 17 s on 4 vCPUs (AMD EPYC).", "Our DFT code, r²SCAN single point, 7 runs (8 atoms): from 6 s (338 k-points, light settings) to 15 s (338 k-points, spin-polarised, light settings) on 4 vCPUs (AMD EPYC), summing to 78 s.", "Our DFT code, r²SCAN single point, 3 runs (16 atoms, spin-polarised, light settings): from 8 s (169 k-points) to 17 s (196 k-points) on 16 vCPUs (AMD EPYC), summing to 40 s.", "Our DFT code, r²SCAN relaxation (8 atoms, 338 k-points, 5 steps): 9 s on 16 vCPUs (AMD EPYC).", "Our DFT code, r²SCAN single point with band energies (8 atoms, 392 k-points, bands at 180 k-points): 7 s on 16 vCPUs (AMD EPYC).", "Our DFT code, r²SCAN single point with density of states (8 atoms, 196 k-points, 1,568-point k-mesh for the density of states): 13 s on 4 vCPUs (AMD EPYC).", "Our DFT code, r²SCAN+SOC single point with density of states (8 atoms, 196 k-points, 1,568-point k-mesh for the density of states): 19 s on 16 vCPUs (AMD EPYC).", "Together these used 27 vCPU-minutes."]}}